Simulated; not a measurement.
{"formula": "K2Cu2USe4", "space_group": "C2/m", "property": "orbital make-up of the electronic states", "method": {"name": "r²SCAN+rVV10, with Löwdin's projections of the states", "program": "our DFT code", "known_error": "In our tests on 61 crystals, our DFT code and VASP agreed within 0.05 eV on a centre and 1 point on a share nine times in ten, but another choice of orbitals often changes a share by 10 to 60% of itself, and typically moves a centre by 0.1 eV, or by 0.3 for an early metal's d and 0.7 for a metal's p."}, "notes": ["Our DFT code projects the states on free atoms' orbitals, made orthogonal by Löwdin's method, and our own script averages over energy, so counts and shares are approximate.", "A shell's centre is the mean energy of the middle 80% of its filled states, over all its element's atoms, and its marks are the means around their 10% and 90% points. Its count includes its share of the bonds, so a formally empty shell has one too.", "Energies are from the valence-band top, and states are counted down to −12 eV, or −17 for K 3p, U 6d and Se 4p. A shell may have gaps between its marks, so its centre is a mean and needn't be a level. Weight in a distant band can pull a mark far out, and the centre too.", "In reality the 5f states of U are much changed by spin–orbit coupling and by correlation, which are left out, so their figures are only a rough guide.", "The shares of the highest filled and the lowest empty state are means over any states that are degenerate with them. Those within 0.3 eV can differ, since a flatter band nearby can outweigh that state.", "The rest of the states lies in shells that aren't named, such as most elements' outer s, or in no orbital, as between the atoms. Most metals' empty p shells aren't projected on, so their neighbours' counts and shares take in part of that weight.", "The d shell of U is wide enough to take in part of the neighbours' states, so its weight in the filled states can be too high.", "These states are calculated without spin–orbit coupling, which would split Se 4p.", "The remaining notes are on the crystal's structure and ground state.", "A partly filled 5f shell has several states in r²SCAN, and a calculation can end in one that is up to 0.1 eV per atom above the lowest, with another gap and another ranking of the magnetic orders.", "The ground state's moments on uranium are the spins alone, without the orbital moments that spin–orbit coupling brings. The real moments on uranium, and their order, may be quite different, or they may vanish.", "r²SCAN puts the filled 5f levels of uranium too high and the empty ones too low, so the real gap may be much wider than r²SCAN's.", "r²SCAN+rVV10 can choose the wrong magnetic order, or give one to a crystal that really has none."], "caution": "The crystal's structure or ground state is in some doubt; see the notes after the results.", "structure": {"cell": {"a": 14.761, "b": 4.08, "c": 7.798, "beta": 109.92}, "sites": [["K", "4i", 0.1349, 0, 0.5624], ["Cu", "4i", 0.3172, 0, 0.0112], ["U", "2a", 0, 0, 0], ["Se", "4i", 0.2014, 0, 0.1818], ["Se", "4i", 0.4786, 0, 0.2403]], "relaxed_in": "r²SCAN+rVV10", "starting_structure": "a calculated one from the Alexandria database"}, "values": {"filled_shells": {"K 3p": {"electrons_per_atom": 6.0, "centre_eV": -14.68, "lower_mark_eV": -14.8, "upper_mark_eV": -14.4}, "Cu 3d": {"electrons_per_atom": 9.8, "centre_eV": -2.38, "lower_mark_eV": -3.9, "upper_mark_eV": -1.2}, "U 6d": {"electrons_per_atom": 2.5, "centre_eV": null, "lower_mark_eV": null, "upper_mark_eV": -1.6}, "U 5f": {"electrons_per_atom": 2.9, "centre_eV": -0.88, "lower_mark_eV": -2.8, "upper_mark_eV": -0.3}, "Se 4p": {"electrons_per_atom": 4.8, "centre_eV": -3.33, "lower_mark_eV": -5.0, "upper_mark_eV": -1.3}}, "shares_within_0.3_eV_of_the_valence_band_top_percent": {"U 5f": 77, "Se 4p": 14, "Cu 3d": 4, "U 6d": 4, "the rest": 2}, "shares_within_0.3_eV_of_the_conduction_band_bottom_percent": {"U 5f": 78, "Se 4p": 14, "Cu 3d": 3, "U 6d": 1, "the rest": 4}, "shares_of_the_highest_filled_state_percent": {"U 5f": 78, "Se 4p": 18, "Cu 3d": 3, "the rest": 1}, "shares_of_the_lowest_empty_state_percent": {"U 5f": 77, "Se 4p": 15, "Cu 3d": 4, "the rest": 4}}, "ground_state": {"method": "r²SCAN+rVV10", "program": "our DFT code", "energy_above_hull_meV_per_atom": 0, "magnetic_order": "antiferromagnetic"}, "notes_on_the_results": {"notes": ["Part of U 6d lies far down, among the s bands, which pull its lower mark down to −13.3 eV, and can pull its centre too, which comes out at −4.71 eV, so neither is given as a value.", "The highest energy at which K 3p holds most of the states is −14.52 eV, and the next band begins 0.40 eV above that.", "The remaining notes are on the crystal's structure and ground state.", "The ground state's band edges weren't searched for again with spin–orbit coupling, so its gap with that may be too wide."]}, "run_times": {"this_property": ["Our DFT code, r²SCAN+rVV10 single point with density of states, 2 runs (18 atoms, 448-point k-mesh for the density of states, spin-polarised): 2.6 min (180 k-points) and 4.4 min (84 k-points) on 16 vCPUs."]}}